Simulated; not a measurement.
{"subject": "Diffusion of Mg in place of Ti, with one Ti vacancy, along the (113) twin boundary of TiSi2 (C54)", "series": ["Vacancies, alone or with a guest, diffusing along the (113) twin boundary of TiSi2 (C54), in which the moving element changes", "Diffusion of Mg in place of Ti, with one Ti vacancy, along grain boundaries of TiSi2 (C54), in which the boundary changes"], "method": "Plane-wave PAW r²SCAN, at a cutoff of 360 eV, with no spin–orbit coupling, zero-point energy, tunnelling or entropy. The periodic cell has 144 sites and one defect, 8.3 Å from its images. Its size is fixed, as are the atoms at its second boundary, 14.3 Å away. The perfect crystal's cell has 96 sites, and meshes that are about as dense. A learned potential proposed the defect's forms and the hops between them, some of several atoms at once, within about 4.5 Å of the boundary. An optimiser of ours then relaxed on r²SCAN's forces the forms that might be lowest, and the forms and saddles of the lowest routes, aiming at 0.03 eV/Å, on 5 k-points and with a Gaussian smearing of 0.25 eV. Those runs had no spin. It passed by those of the host's hops that the potential, corrected by the case's DFT results, put about 0.3 eV or more under their route's top. For some lesser hop it found only a path that stays under the route's top, and no saddle. Hops in which atoms pass from site to site in a ring round the cell, or that take an antisite about half its width from the rest of the defect, were left out. Each relaxed hop was traced from end to end, in steps that move no atom by more than about 1 Å, so a short one may have no points but its ends and its top. No frequencies were calculated. Each energy is a single point on 28 k-points, with a search for lower electronic states, extrapolated from a smearing of 0.15 eV. There the program solves a few k-points and interpolates to the rest, and the search's trials take a coarser mesh. The other methods are such single points on r²SCAN's deciding structures, on 28 k-points, scaled to their own volume of TiSi2: PBEsol (330 eV, lengths × 0.996) and RPBE (330 eV, lengths × 1.0114). Lengths, charges and moments are r²SCAN's. A route is a chain of hops that carries Mg on without end, at least partly along the named direction, and its migration barrier is its highest point over that defect's lowest form. A guest and its vacancy or extra atom travel together, within about half the cell's width, so routes on which they part are left out. Of the host's atoms only Ti was sent from site to site, so forms and routes with antisites weren't sought, though any that turned up count. They could raise or lower the barrier. Each migration barrier counts from the lowest state in its own cell, so where the boundary binds the mover it can have a higher one than the crystal and still carry more.", "known_errors": "In random cases without a gap, a second search, twice as hard and on another potential, changed the easiest direction's value by 0.03 eV on average (2% of the mean value), and by over 0.1 eV in 4 of 32, and the other direction's by 0.02 eV on average (1% of the mean value), and by over 0.1 eV in 3 of 32. In tests, mostly of metals' grain boundaries, a new search in a cell of about twice the area changed the easiest direction's value by 0.15 eV on average (8% of the mean value), and by over 0.1 eV in 7 of 12, and the other direction's by 0.13 eV on average (6% of the mean value), and by over 0.1 eV in 3 of 11. One ordered boundary or interface at 0 K isn't a real one, which is more disordered and has many routes. ", "lab_check": "Too few measurements could be compared to pass or fail our migration barriers in conducting compounds. The mean error of r²SCAN was 1.56 eV for 3 loosely measured activation energies of guests in films of TiN (205% of their size, with all of ours too high). Such measurements disagree widely, and a film may have open gaps between its grains.", "clean_boundary": {"method": "r²SCAN", "crystal": "C54", "disorientation_deg": 68.98, "energy_J_m2": 1.369, "excess_volume_A": 0.21, "roomiest_hole_radius_A": 2.13, "roomiest_hole_radius_in_the_bulk_A": 1.74, "repeat_in_coincidence_cells": 1, "found_by": "A search of 7,218 trials on interatomic potentials, ranked by the learned PET-MAD, varied the grains' slide, the boundary's number of atoms and its repeat, at the crystal's composition. r²SCAN relaxed the lowest candidates, and this is the lowest of those that ended soundly, or the simplest that ties with it. Another form lies within 3% of its energy."}, "doubts": ["At the boundary a lone Ti vacancy's lowest route passes through antisites in r²SCAN. Those weren't sought systematically beside the guest, so the guest's barrier may be too high, and its values don't compare with that vacancy's.", "Some of these results are doubtful; see the notes after them."], "in_the_perfect_crystal": [{"defect": "Mg in place of Ti, with one Ti vacancy", "searched": {"PET-MAD": {"starts": 30, "forms": 16, "paths": 119}, "r²SCAN": {"forms": 10, "paths": 3, "further_tops_looked_at": 17}}, "forms": [{"form": "A", "Mg": {"neighbours_A": {"Si": [2.64, 2.64, 2.64, 2.64, 2.85, 2.85, 2.85, 2.85, 2.89, 2.9], "Ti": [3.19, 3.2, 3.2, 3.2]}, "next_atom_beyond_those_A": 4.17, "Voronoi_volume_A3": 15.5, "from_the_nearest_Ti_site_A": 0.0, "Bader_charge_e": 1.62}, "emptiest_Ti_site_before_it_was_emptied": {"neighbours_A": {"Si": [2.55, 2.55, 2.55, 2.55, 2.74, 2.74, 2.74, 2.74, 2.78, 2.78], "Ti": [3.19, 3.19, 3.19, 3.19]}, "next_atom_beyond_those_A": 4.18, "Voronoi_volume_A3": 14.0}, "nearest_atom_to_that_site_now_A": 2.4, "Mg_to_that_A": 8.52, "over_the_lowest_form_eV": {"r²SCAN": 0.0}}, {"form": "B", "Mg": {"neighbours_A": {"Si": [2.62, 2.63, 2.64, 2.64, 2.82, 2.85, 2.87, 2.88, 2.91, 2.92], "Ti": [3.16, 3.17, 3.19, 3.28]}, "next_atom_beyond_those_A": 4.13, "Voronoi_volume_A3": 15.5, "from_the_nearest_Ti_site_A": 0.06, "Bader_charge_e": 1.62}, "emptiest_Ti_site_before_it_was_emptied": {"neighbours_A": {"Si": [2.55, 2.55, 2.55, 2.55, 2.74, 2.74, 2.74, 2.74, 2.78, 2.78], "Ti": [3.19, 3.19, 3.19, 3.19]}, "next_atom_beyond_those_A": 4.18, "Voronoi_volume_A3": 14.0}, "nearest_atom_to_that_site_now_A": 2.3, "Mg_to_that_A": 4.59, "over_the_lowest_form_eV": {"r²SCAN": 0.0}}, {"form": "C", "Mg": {"neighbours_A": {"Si": [2.63, 2.64, 2.64, 2.67, 2.81, 2.85, 2.86, 2.87, 2.88, 2.89], "Ti": [3.16, 3.18, 3.2]}, "next_atom_beyond_those_A": 4.15, "Voronoi_volume_A3": 15.7, "from_the_nearest_Ti_site_A": 0.04, "Bader_charge_e": 1.62}, "emptiest_Ti_site_before_it_was_emptied": {"neighbours_A": {"Si": [2.55, 2.55, 2.55, 2.55, 2.74, 2.74, 2.74, 2.74, 2.78, 2.78], "Ti": [3.19, 3.19, 3.19, 3.19]}, "next_atom_beyond_those_A": 4.18, "Voronoi_volume_A3": 14.0}, "nearest_atom_to_that_site_now_A": 2.42, "Mg_to_that_A": 3.21, "over_the_lowest_form_eV": {"r²SCAN": 0.02}}, {"form": "D", "Mg": {"neighbours_A": {"Si": [2.62, 2.66, 2.67, 2.78, 2.81, 2.83, 2.84, 2.86, 2.91, 2.93], "Ti": [3.15, 3.16, 3.21, 3.27]}, "next_atom_beyond_those_A": 4.09, "Voronoi_volume_A3": 15.8, "from_the_nearest_Ti_site_A": 0.09, "Bader_charge_e": 1.62}, "emptiest_Ti_site_before_it_was_emptied": {"neighbours_A": {"Si": [2.55, 2.55, 2.55, 2.55, 2.74, 2.74, 2.74, 2.74, 2.78, 2.78], "Ti": [3.19, 3.19, 3.19, 3.19]}, "next_atom_beyond_those_A": 4.18, "Voronoi_volume_A3": 14.0}, "nearest_atom_to_that_site_now_A": 2.18, "Mg_to_that_A": 4.8, "over_the_lowest_form_eV": {"r²SCAN": 0.08}}], "main_hops": [{"hop": 1, "between_forms": ["D", "D"], "atoms_that_move_A": [["Mg", 4.72]], "Mg_at_the_top": {"neighbours_A": {"Si": [2.43, 2.54, 2.65, 2.73, 2.98, 2.99, 3.06], "Ti": [2.73, 2.92, 2.99]}, "next_atom_beyond_those_A": 3.3, "Voronoi_volume_A3": 18.3}, "top_over_its_two_ends_eV": {"r²SCAN": [3.39, 3.39]}, "top_over_the_lowest_form_eV": {"r²SCAN": 3.47}}, {"hop": 2, "between_forms": ["B", "D"], "atoms_that_move_A": [["Ti", 3.28]], "Ti_at_the_top": {"neighbours_A": {"Si": [2.38, 2.43, 2.45, 2.47]}, "next_atom_beyond_those_A": 3.0, "Voronoi_volume_A3": 17.8, "Bader_charge_e": 1.21}, "top_over_its_two_ends_eV": {"r²SCAN": [4.0, 3.92]}, "top_over_the_lowest_form_eV": {"r²SCAN": 4.0}}], "lowest_route_in_any_direction": {"hops_in_a_repeat": 8, "repeat_A": 4.88, "highest_hop": 2, "migration_barrier_eV": {"r²SCAN": 4.0, "PBEsol": 4.01, "RPBE": 3.72}}}], "at_the_boundary": [{"defect": "Mg in place of Ti, with one Ti vacancy", "searched": {"PET-MAD": {"starts": 126, "forms": 216, "paths": 875}, "r²SCAN": {"forms": 75, "paths": 22, "further_tops_looked_at": 86}}, "forms": [{"form": "A", "Mg": {"height_A": 0.66, "neighbours_A": {"Si": [2.71, 2.71, 2.74, 2.85, 2.94, 2.94, 3.1, 3.12], "Ti": [2.92, 2.98, 3.08]}, "next_atom_beyond_those_A": 3.4, "Voronoi_volume_A3": 18.3, "from_the_nearest_Ti_site_A": 1.05, "Bader_charge_e": 1.56}, "emptiest_Ti_site_before_it_was_emptied": {"height_A": 1.2, "neighbours_A": {"Si": [2.51, 2.51, 2.54, 2.63, 2.64, 2.65, 2.68, 2.86]}, "next_atom_beyond_those_A": 3.15, "Voronoi_volume_A3": 15.1}, "nearest_atom_to_that_site_now_A": 1.49, "Mg_to_that_A": 3.94, "host_atoms_well_off_their_sites": 3, "over_the_lowest_form_eV": {"r²SCAN": 0.0}}, {"form": "B", "Mg": {"height_A": 0.14, "neighbours_A": {"Si": [2.69, 2.75, 2.8, 2.84, 2.89, 2.96, 3.2, 3.36], "Ti": [2.99, 3.07]}, "next_atom_beyond_those_A": 3.49, "Voronoi_volume_A3": 20.1, "from_the_nearest_Ti_site_A": 1.48, "Bader_charge_e": 1.58}, "emptiest_Ti_site_before_it_was_emptied": {"height_A": 1.2, "neighbours_A": {"Si": [2.51, 2.51, 2.54, 2.63, 2.64, 2.65, 2.68, 2.86]}, "next_atom_beyond_those_A": 3.15, "Voronoi_volume_A3": 15.1}, "nearest_atom_to_that_site_now_A": 1.82, "Mg_to_that_A": 1.82, "host_atoms_well_off_their_sites": 1, "over_the_lowest_form_eV": {"r²SCAN": 0.7}}, {"form": "C", "Mg": {"height_A": 0.58, "neighbours_A": {"Si": [2.71, 2.73, 2.73, 2.76, 2.76, 2.79, 2.84, 2.9, 2.93, 3.33, 3.4], "Ti": [3.13, 3.35, 3.45, 3.46]}, "next_atom_beyond_those_A": 4.03, "Voronoi_volume_A3": 17.2, "from_the_nearest_Ti_site_A": 0.24, "Bader_charge_e": 1.61}, "emptiest_Ti_site_before_it_was_emptied": {"height_A": 1.2, "neighbours_A": {"Si": [2.51, 2.51, 2.54, 2.63, 2.64, 2.65, 2.68, 2.86]}, "next_atom_beyond_those_A": 3.15, "Voronoi_volume_A3": 15.1}, "nearest_atom_to_that_site_now_A": 2.13, "Mg_to_that_A": 4.36, "host_atoms_well_off_their_sites": 1, "over_the_lowest_form_eV": {"r²SCAN": 0.93}}, {"form": "D", "Mg": {"height_A": 0.65, "neighbours_A": {"Si": [2.6, 2.68, 2.77, 2.92, 2.96, 2.96, 2.99, 3.08, 3.08], "Ti": [3.21, 3.29]}, "next_atom_beyond_those_A": 3.37, "Voronoi_volume_A3": 19.4, "from_the_nearest_Ti_site_A": 0.86, "Bader_charge_e": 1.59}, "emptiest_Ti_site_before_it_was_emptied": {"height_A": 1.33, "neighbours_A": {"Si": [2.52, 2.55, 2.55, 2.57, 2.62, 2.8, 2.82, 2.86], "Ti": [3.13]}, "next_atom_beyond_those_A": 3.24, "Voronoi_volume_A3": 15.9}, "nearest_atom_to_that_site_now_A": 2.29, "Mg_to_that_A": 2.57, "host_atoms_well_off_their_sites": 2, "over_the_lowest_form_eV": {"r²SCAN": 1.2}}, {"form": "E", "Mg": {"height_A": 1.16, "neighbours_A": {"Si": [2.59, 2.65, 2.69, 2.72, 2.74, 2.75, 2.78, 3.06, 3.28], "Ti": [3.11, 3.2, 3.25, 3.29]}, "next_atom_beyond_those_A": 3.96, "Voronoi_volume_A3": 16.7, "from_the_nearest_Ti_site_A": 0.15, "Bader_charge_e": 1.59}, "emptiest_Ti_site_before_it_was_emptied": {"height_A": 1.96, "neighbours_A": {"Si": [2.47, 2.54, 2.59, 2.59, 2.62, 2.71, 2.73, 2.79, 2.8, 2.91], "Ti": [3.12, 3.13, 3.23]}, "next_atom_beyond_those_A": 4.03, "Voronoi_volume_A3": 14.3}, "nearest_atom_to_that_site_now_A": 2.17, "Mg_to_that_A": 3.95, "over_the_lowest_form_eV": {"r²SCAN": 1.23}}, {"form": "F", "Mg": {"height_A": 1.08, "neighbours_A": {"Si": [2.61, 2.68, 2.69, 2.71, 2.74, 2.8, 2.83, 3.12, 3.23], "Ti": [3.15, 3.17, 3.24, 3.41]}, "next_atom_beyond_those_A": 3.77, "Voronoi_volume_A3": 17.2, "from_the_nearest_Ti_site_A": 0.24, "Bader_charge_e": 1.59}, "emptiest_Ti_site_before_it_was_emptied": {"height_A": 0.5, "neighbours_A": {"Si": [2.56, 2.58, 2.63, 2.65, 2.66, 2.7, 2.73, 2.8, 2.91, 2.96]}, "next_atom_beyond_those_A": 3.24, "Voronoi_volume_A3": 15.3}, "nearest_atom_to_that_site_now_A": 2.32, "Mg_to_that_A": 4.52, "over_the_lowest_form_eV": {"r²SCAN": 1.31}}, {"form": "G", "Mg": {"height_A": 1.82, "neighbours_A": {"Si": [2.58, 2.67, 2.68, 2.72, 2.73, 2.76, 2.84, 2.87, 3.08, 3.22], "Ti": [3.15]}, "next_atom_beyond_those_A": 3.46, "Voronoi_volume_A3": 17.5, "from_the_nearest_Ti_site_A": 0.3, "Bader_charge_e": 1.61}, "emptiest_Ti_site_before_it_was_emptied": {"height_A": 1.33, "neighbours_A": {"Si": [2.52, 2.55, 2.55, 2.57, 2.62, 2.8, 2.82, 2.86], "Ti": [3.13]}, "next_atom_beyond_those_A": 3.24, "Voronoi_volume_A3": 15.9}, "nearest_atom_to_that_site_now_A": 2.36, "Mg_to_that_A": 2.88, "host_atoms_well_off_their_sites": 2, "over_the_lowest_form_eV": {"r²SCAN": 1.67}}, {"form": "H", "Mg": {"height_A": 1.77, "neighbours_A": {"Si": [2.68, 2.7, 2.76, 2.77, 2.79, 2.82, 2.87, 2.93, 2.94, 3.1], "Ti": [2.97, 3.28]}, "next_atom_beyond_those_A": 3.42, "Voronoi_volume_A3": 17.3, "from_the_nearest_Ti_site_A": 0.27, "Bader_charge_e": 1.61}, "emptiest_Ti_site_before_it_was_emptied": {"height_A": 0.5, "neighbours_A": {"Si": [2.56, 2.58, 2.63, 2.65, 2.66, 2.7, 2.73, 2.8, 2.91, 2.96]}, "next_atom_beyond_those_A": 3.24, "Voronoi_volume_A3": 15.3}, "nearest_atom_to_that_site_now_A": 2.19, "Mg_to_that_A": 4.75, "host_atoms_well_off_their_sites": 2, "over_the_lowest_form_eV": {"r²SCAN": 1.78}}], "main_hops": [{"hop": 1, "between_forms": ["F", "C"], "atoms_that_move_A": [["Mg", 4.45], ["Si", 1.19]], "Mg_at_the_top": {"height_A": 0.9, "neighbours_A": {"Si": [2.42, 2.48, 2.6, 2.76, 2.86]}, "next_atom_beyond_those_A": 3.08, "Voronoi_volume_A3": 19.3}, "top": "A saddle that converged only to 0.23 eV/Å.", "top_over_its_two_ends_eV": {"r²SCAN": [1.32, 1.7]}, "top_over_the_lowest_form_eV": {"r²SCAN": 2.63}}, {"hop": 2, "between_forms": ["F", "D"], "atoms_that_move_A": [["Ti", 3.56], ["Si", 1.08], ["Si", 1.07], ["Si", 0.91]], "Ti_at_the_top": {"height_A": 0.33, "neighbours_A": {"Si": [2.42, 2.46, 2.47, 2.56]}, "next_atom_beyond_those_A": 2.92, "Voronoi_volume_A3": 19.1, "Bader_charge_e": 1.19}, "top_over_its_two_ends_eV": {"r²SCAN": [2.33, 2.44]}, "top_over_the_lowest_form_eV": {"r²SCAN": 3.64}}], "lowest_route_along_[1-10]": {"highest_hop": 2, "migration_barrier_eV": {"r²SCAN": 3.64, "PBEsol": 3.68, "RPBE": 3.38}}, "lowest_route_along_the_normal_to_[1-10]": {"highest_hop": 2, "migration_barrier_eV": {"r²SCAN": 3.64, "PBEsol": 3.68, "RPBE": 3.38}}}], "result": {"in the perfect crystal": {"migration_barrier_eV": {"r²SCAN": 4.0, "PBEsol": 4.01, "RPBE": 3.72}}, "along [1-10]": {"migration_barrier_eV": {"r²SCAN": 3.64, "PBEsol": 3.68, "RPBE": 3.38}}, "along the normal to [1-10]": {"migration_barrier_eV": {"r²SCAN": 3.64, "PBEsol": 3.68, "RPBE": 3.38}}, "segregation_energy_eV_negative_if_bound": {"r²SCAN": -3.2, "PBEsol": -3.07, "RPBE": -2.89}, "easiest_top_over_the_lowest_state_in_the_perfect_crystal_eV": {"r²SCAN": 0.44, "PBEsol": 0.61, "RPBE": 0.49}, "easiest_direction_less_the_perfect_crystal_eV": {"r²SCAN": -0.35, "PBEsol": -0.32, "RPBE": -0.34}, "agreement": "The methods agree on the sign. In r²SCAN, PBEsol and RPBE the migration barrier is lower along the boundary. They span 0.03 eV, or 9% of the largest.", "with_the_segregation_energy_counted": {"about": "That difference plus the segregation energy is the change in the activation energy of the flux that this defect carries, while it's dilute and in equilibrium with the perfect crystal. A strongly bound one soon fills its sites, and then gains less. Another defect may carry more.", "easiest_direction_less_the_perfect_crystal_eV": {"r²SCAN": -3.56, "PBEsol": -3.39, "RPBE": -3.23}, "agreement": "The methods agree on the sign. In r²SCAN, PBEsol and RPBE that flux has a lower activation energy along the boundary. They span 0.33 eV, or 9% of the largest."}, "log10_rates": {"about": "The common logarithm of (kT/h) exp(−E/kT), per second, with that migration barrier as E. The prefactor is assumed, and entropies and correlation are left out, so it may be off by a few powers of ten. It's for a defect that is already there.", "at_100_C": {"easiest direction": {"r²SCAN": -36.3, "PBEsol": -36.8, "RPBE": -32.8, "spread": 4.0}, "perfect crystal": {"r²SCAN": -41.1, "PBEsol": -41.3, "RPBE": -37.4, "spread": 3.9}}, "at_400_C": {"easiest direction": {"r²SCAN": -14.1, "PBEsol": -14.4, "RPBE": -12.2, "spread": 2.2}, "perfect crystal": {"r²SCAN": -16.8, "PBEsol": -16.9, "RPBE": -14.7, "spread": 2.2}}}}, "structures": {"of": "Mg in place of Ti, with one Ti vacancy, at the boundary, relaxed in r²SCAN", "cell_A": [[9.5151, 0.0, 0.0], [3.6002, 7.5218, 0.0], [0.0, 0.0, 28.5201]], "boundary_at_z_A": 14.26, "symbols": "Si Si Si Si Si Si Si Si Si Si Si Si Ti Ti Ti Ti Ti Ti Ti Ti Si Si Si Si Si Si Si Si Si Si Si Si Si Si Si Si Si Si Si Si Si Si Si Si Si Si Si Si Si Si Si Si Si Si Si Si Si Si Si Si Si Si Si Si Si Si Si Si Si Si Si Si Si Si Si Si Si Si Si Si Si Si Si Si Si Si Si Si Si Si Si Si Si Si Si Si Si Si Si Si Si Si Si Si Ti Ti Ti Ti Ti Ti Ti Ti Ti Ti Ti Ti Ti Ti Ti Ti Ti Ti Ti Ti Ti Ti Ti Ti Ti Ti Ti Ti Ti Ti Ti Ti Ti Ti Ti Ti Ti Ti Mg", "lowest_form_A": [[0.09, 6.03, 0.62], [2.33, 2.71, 0.8], [2.41, 7.12, 0.99], [1.09, 3.11, 26.73], [-0.12, 5.99, 26.88], [1.19, 0.91, 28.02], [4.85, 6.03, 0.62], [7.09, 2.71, 0.8], [7.17, 7.12, 0.99], [5.85, 3.11, 26.73], [4.64, 5.99, 26.88], [5.94, 0.91, 28.02], [-0.02, 3.61, 1.32], [1.09, 0.76, 1.96], [3.6, 1.86, 27.32], [2.4, 4.92, 28.02], [4.74, 3.61, 1.32], [5.85, 0.76, 1.96], [8.36, 1.86, 27.32], [7.16, 4.92, 28.02], [2.35, 4.87, 2.14], [3.52, 1.9, 2.77], [0.03, 5.93, 3.02], [1.16, 3.08, 3.52], [1.12, 0.72, 4.5], [1.17, 5.34, 5.14], [3.57, 1.82, 5.27], [3.59, 6.44, 5.86], [3.52, 4.13, 6.86], [-0.06, 1.21, 7.42], [1.21, 5.26, 7.63], [2.39, 2.32, 8.21], [2.33, -0.0, 9.23], [2.37, 4.62, 9.76], [0.0, 1.13, 9.89], [0.04, 5.76, 10.64], [-0.06, 3.41, 11.5], [1.15, 0.4, 11.97], [2.0, 4.5, 12.24], [3.62, 2.22, 13.18], [1.26, 7.16, 13.88], [5.34, 0.72, 15.36], [1.26, 4.84, 14.89], [1.06, 0.37, 15.48], [1.31, 2.63, 16.37], [0.11, 5.62, 16.98], [3.54, 1.57, 17.16], [2.41, 4.47, 17.73], [2.49, 6.77, 18.75], [2.47, 2.18, 19.35], [0.02, 5.7, 19.51], [0.0, 1.08, 20.11], [0.07, 3.4, 21.1], [3.65, 6.3, 21.68], [2.38, 2.3, 21.87], [1.2, 5.19, 22.43], [1.27, 7.51, 23.44], [1.25, 2.89, 24.06], [3.58, 6.42, 24.2], [3.55, 1.79, 24.78], [3.62, 4.06, 25.83], [2.4, 7.05, 26.37], [7.1, 4.87, 2.13], [8.28, 1.9, 2.76], [4.79, 5.93, 3.02], [5.92, 3.08, 3.52], [5.88, 0.73, 4.5], [5.92, 5.34, 5.14], [8.32, 1.83, 5.27], [8.35, 6.45, 5.86], [8.28, 4.14, 6.85], [4.7, 1.22, 7.43], [5.98, 5.25, 7.64], [7.15, 2.33, 8.18], [7.05, 0.02, 9.19], [7.1, 4.66, 9.81], [4.73, 1.13, 9.94], [4.78, 5.73, 10.64], [4.84, 3.39, 11.49], [5.88, 0.45, 12.02], [7.23, 4.48, 12.38], [8.5, 1.54, 12.63], [6.3, 7.55, 13.85], [8.4, 1.54, 14.91], [5.98, 4.83, 14.97], [8.4, 6.13, 13.92], [6.12, 2.71, 16.42], [4.78, 5.57, 16.96], [8.33, 1.52, 17.31], [7.2, 4.49, 17.78], [7.24, 6.8, 18.76], [7.18, 2.19, 19.39], [4.78, 5.68, 19.51], [4.76, 1.08, 20.1], [4.82, 3.39, 21.11], [8.41, 6.31, 21.68], [7.14, 2.29, 21.88], [5.96, 5.2, 22.44], [6.03, 7.51, 23.44], [6.0, 2.89, 24.06], [8.33, 6.42, 24.2], [8.31, 1.79, 24.78], [8.37, 4.06, 25.82], [7.16, 7.06, 26.37], [2.38, 7.06, 3.67], [3.53, 4.17, 4.32], [1.17, 2.97, 6.06], [2.34, 0.08, 6.65], [3.59, 6.38, 8.42], [-0.02, 3.5, 8.97], [2.39, 2.29, 10.76], [2.36, 6.88, 11.32], [1.17, 2.54, 13.74], [3.64, 3.68, 15.58], [2.47, 6.73, 16.2], [1.23, 0.42, 17.98], [0.08, 3.34, 18.54], [2.42, 4.54, 20.3], [1.25, 7.46, 20.89], [0.02, 1.14, 22.65], [3.6, 4.05, 23.26], [1.24, 5.24, 24.97], [1.2, 0.69, 25.58], [7.14, 7.06, 3.67], [8.28, 4.18, 4.32], [5.93, 2.97, 6.05], [7.1, 0.08, 6.64], [8.33, 6.39, 8.42], [4.75, 3.5, 8.99], [7.14, 2.31, 10.73], [7.18, 6.91, 11.46], [6.08, 2.63, 13.73], [8.36, 3.96, 15.55], [7.18, 6.68, 16.22], [5.98, 0.46, 17.94], [4.81, 3.33, 18.55], [7.18, 4.55, 20.31], [6.0, 7.45, 20.89], [4.78, 1.14, 22.65], [8.36, 4.06, 23.25], [6.0, 5.24, 24.97], [5.96, 0.69, 25.58], [3.89, 5.89, 13.6]], "top_of_the_easiest_route_A": [[0.09, 6.03, 0.62], [2.33, 2.71, 0.8], [2.41, 7.12, 0.99], [1.09, 3.11, 26.73], [-0.12, 5.99, 26.88], [1.19, 0.91, 28.02], [4.85, 6.03, 0.62], [7.09, 2.71, 0.8], [7.17, 7.12, 0.99], [5.85, 3.11, 26.73], [4.64, 5.99, 26.88], [5.94, 0.91, 28.02], [-0.02, 3.61, 1.32], [1.09, 0.76, 1.96], [3.6, 1.86, 27.32], [2.4, 4.92, 28.02], [4.74, 3.61, 1.32], [5.85, 0.76, 1.96], [8.36, 1.86, 27.32], [7.16, 4.92, 28.02], [2.35, 4.87, 2.13], [3.52, 1.89, 2.75], [0.04, 5.92, 3.01], [1.17, 3.07, 3.51], [1.12, 0.71, 4.49], [1.17, 5.31, 5.12], [3.57, 1.81, 5.25], [3.6, 6.42, 5.83], [3.52, 4.11, 6.84], [-0.05, 1.18, 7.43], [1.24, 5.19, 7.62], [2.41, 2.3, 8.18], [2.33, -0.02, 9.15], [2.34, 4.59, 9.84], [0.03, 1.04, 9.96], [0.06, 5.69, 10.47], [-0.09, 3.33, 11.61], [1.19, 0.44, 12.18], [2.72, 4.27, 12.54], [3.78, 1.51, 12.68], [2.66, 6.36, 13.86], [3.35, 1.46, 14.91], [1.14, 4.7, 15.3], [1.28, 0.09, 14.92], [1.34, 2.58, 16.45], [-0.07, 5.63, 17.1], [3.6, 1.62, 17.29], [2.41, 4.45, 17.75], [2.46, 6.81, 18.8], [2.44, 2.2, 19.4], [0.02, 5.72, 19.57], [0.0, 1.1, 20.11], [0.06, 3.42, 21.14], [3.65, 6.32, 21.7], [2.38, 2.31, 21.9], [1.2, 5.21, 22.45], [1.27, 7.52, 23.46], [1.24, 2.9, 24.08], [3.57, 6.43, 24.21], [3.55, 1.8, 24.79], [3.61, 4.06, 25.83], [2.4, 7.06, 26.38], [7.11, 4.87, 2.13], [8.28, 1.89, 2.76], [4.79, 5.93, 3.01], [5.93, 3.07, 3.5], [5.89, 0.71, 4.49], [5.94, 5.31, 5.1], [8.34, 1.8, 5.26], [8.36, 6.42, 5.82], [8.31, 4.11, 6.84], [4.71, 1.2, 7.39], [5.94, 5.22, 7.56], [7.17, 2.28, 8.15], [7.1, -0.01, 9.18], [7.14, 4.58, 9.6], [4.8, 1.1, 9.87], [4.8, 5.7, 10.48], [4.81, 3.37, 11.53], [5.94, 0.46, 11.99], [7.03, 4.53, 11.96], [8.41, 1.28, 12.67], [7.23, 6.49, 13.77], [8.72, 1.34, 15.03], [6.03, 4.82, 15.2], [6.07, 0.4, 15.32], [6.02, 2.65, 16.33], [4.78, 5.63, 17.07], [8.29, 1.59, 17.37], [7.28, 4.45, 17.71], [7.22, 6.79, 18.79], [7.18, 2.21, 19.45], [4.79, 5.7, 19.55], [4.76, 1.1, 20.13], [4.82, 3.41, 21.12], [8.4, 6.33, 21.71], [7.14, 2.31, 21.92], [5.96, 5.21, 22.45], [6.03, 7.52, 23.45], [6.0, 2.91, 24.08], [8.33, 6.44, 24.22], [8.31, 1.8, 24.79], [8.37, 4.06, 25.84], [7.15, 7.06, 26.38], [2.38, 7.05, 3.67], [3.53, 4.16, 4.3], [1.18, 2.94, 6.05], [2.35, 0.05, 6.61], [3.56, 6.35, 8.38], [-0.01, 3.43, 9.02], [2.39, 2.22, 10.74], [2.42, 6.74, 11.35], [1.15, 2.62, 13.8], [2.41, 6.73, 16.3], [1.22, 0.46, 17.93], [0.08, 3.36, 18.61], [2.42, 4.57, 20.31], [1.25, 7.48, 20.93], [0.02, 1.15, 22.66], [3.6, 4.07, 23.27], [1.24, 5.25, 24.98], [1.2, 0.7, 25.59], [7.14, 7.05, 3.66], [8.29, 4.15, 4.3], [5.94, 2.95, 6.03], [7.12, 0.04, 6.62], [8.36, 6.38, 8.35], [4.76, 3.45, 8.96], [7.17, 2.26, 10.68], [7.15, 6.9, 11.28], [4.91, 5.55, 13.01], [3.6, 3.96, 15.49], [7.57, 3.23, 13.93], [7.22, 6.83, 16.27], [5.98, 0.5, 17.97], [4.87, 3.36, 18.56], [7.18, 4.58, 20.32], [6.0, 7.48, 20.91], [4.78, 1.16, 22.67], [8.36, 4.07, 23.28], [6.0, 5.25, 24.98], [5.96, 0.7, 25.59], [0.1, 5.57, 13.11]]}, "notes_on_the_results": {"doubts": ["For Mg in place of Ti, with one Ti vacancy, at the boundary: its route along [1-10] passes a form with an atom on another element's site, and such routes weren't sought systematically.", "For Mg in place of Ti, with one Ti vacancy, at the boundary: its route along the normal to [1-10] passes a form with an atom on another element's site, and such routes weren't sought systematically.", "For Mg in place of Ti, with one Ti vacancy, at the boundary: its highest hop along [1-10] moves 4 atoms at once, by 6.6 Å in all, in a cell only 8.3 Å wide, so its barrier may depend on that width.", "For Mg in place of Ti, with one Ti vacancy, at the boundary: its highest hop along the normal to [1-10] moves 4 atoms at once, by 6.6 Å in all, in a cell only 8.3 Å wide, so its barrier may depend on that width."]}, "run_times": ["search for forms and paths on the learned potential PET-MAD, 2 runs (143 atoms): 52 to 6,885 s each on 16 vCPUs (AMD EPYC).", "r²SCAN relaxations of forms, paths and saddles in the DFT code, 28 runs (143 atoms): 15 to 304 s each on one H100.", "force constants on the learned potential PET-MAD, from which DFT's optimiser starts, 23 runs (143 atoms): 35 to 544 s each on 8 vCPUs (AMD EPYC, AMD EPYC 9755, Intel Xeon).", "search for forms and paths on the learned potential PET-MAD, 29 runs (95 to 143 atoms): 2 to 3,714 s each on 8 vCPUs (AMD EPYC, Intel Xeon).", "r²SCAN single point, with a search for lower electronic states, in the DFT code, 12 runs (143 atoms): 29 to 46 s each on one H100.", "PBEsol stresses of the perfect crystal, for its lattice, in the DFT code (6 atoms): 76 s on 16 vCPUs (AMD EPYC).", "PBEsol single point, with a search for lower electronic states, in the DFT code, 4 runs (143 to 144 atoms): 20 to 32 s each on one H100.", "RPBE stresses of the perfect crystal, for its lattice, in the DFT code (6 atoms): 59 s on 16 vCPUs (AMD EPYC).", "RPBE single point, with a search for lower electronic states, in the DFT code, 4 runs (143 to 144 atoms): 17 to 24 s each on one H100.", "r²SCAN single point, with a search for lower electronic states, in the DFT code (144 atoms): 26 s on one H200.", "r²SCAN relaxations of forms, paths and saddles in the DFT code, 12 runs (95 atoms): 81 to 1,117 s each on 8 vCPUs (AMD EPYC 9755).", "r²SCAN single point, with a search for lower electronic states, in the DFT code, 7 runs (95 to 96 atoms): 278 to 431 s each on 8 vCPUs (AMD EPYC, AMD EPYC 9755).", "PBEsol single point, with a search for lower electronic states, in the DFT code, 4 runs (95 to 96 atoms): 115 to 194 s each on 8 vCPUs (AMD EPYC, AMD EPYC 9755).", "RPBE single point, with a search for lower electronic states, in the DFT code, 4 runs (95 to 96 atoms): 99 to 186 s each on 8 vCPUs (AMD EPYC, AMD EPYC 9755)."]}